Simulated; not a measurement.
{"formula": "In2NpI4Br2", "space_group": "C2/m", "property": "magnetic ground state among collinear orders", "method": {"name": "r²SCAN+U (U = 1 eV on Np)", "program": "dft", "known_error": "Our tests don't give its error for the magnetic order of a compound of Np or Pu, and it can choose the wrong order, or give one to a crystal that really has none."}, "notes": ["The moments are spins alone, and a site's is that within a sphere whose radius is about 0.4 of its atom's shortest bond.", "The values with spin–orbit coupling rest on a further run, with no atom moved and the spins started along c. All the others leave it out. A small change in an actinide's spin doesn't show that the coupling matters little.", "The moments on neptunium are the spins alone, without the orbital moment, which opposes the spin and is usually as large or larger. The real moments on neptunium, and their order, may be quite different, or they may vanish."], "caution": "Some of these results are doubtful; see the notes after them.", "values": {"magnetic_order": "antiferromagnetic", "kind_of_order_is_decided_in_this_method": false, "net_moment_μB_per_formula_unit": 0.0, "site_moments_μB": {"Np": [3.06, -3.06], "I": [0.04, -0.04], "Br": [0.04, -0.04]}, "with_spin_orbit": {"sizes_of_spin_moments_μB": {"Np": 2.9}}, "without_it_on_the_same_k_points": {"sizes_of_spin_moments_μB": {"Np": 3.05}}, "list_of_orders": [{"order": "the ground state's order (spins opposed in none of the Np–Np pairs at 7.03 Å and half at 8.03 Å)", "energy_meV_per_magnetic_atom": -0.7}, {"order": "spins opposed in all of the Np–Np pairs at 7.03 Å and half at 8.03 Å", "energy_meV_per_magnetic_atom": -0.6}, {"order": "spins opposed in all of the Np–Np pairs at 7.03 Å and none at 8.03 Å", "energy_meV_per_magnetic_atom": -0.3}, {"order": "spins opposed in none of the Np–Np pairs at 7.03 Å and all at 8.03 Å", "energy_meV_per_magnetic_atom": -0.1}, {"order": "parallel spins", "energy_meV_per_magnetic_atom": 0}]}, "structure": {"cell": {"a": 13.717, "b": 8.334, "c": 7.032, "beta": 104.17}, "sites": [["In", "4i", 0.286, 0, 0.7835], ["Np", "2a", 0, 0, 0], ["I", "8j", 0.0994, 0.2513, 0.8017], ["Br", "4i", 0.1659, 0, 0.3102]], "relaxed_in": "r²SCAN+U (U = 1 eV on Np)", "starting_structure": "a calculated one from the Alexandria database"}, "ground_state": {"method": "r²SCAN+U", "program": "dft", "energy_above_hull_meV_per_atom": 144}, "notes_on_the_results": {"notes": ["By their coarse meshes of k-points, the list's energies can be several meV off.", "The magnetic order is undecided, since the lowest states are too close to rank with confidence. One of them has a net moment of 3.0 μB per formula unit, and the values are for another. Spins are parallel out to 7.03 Å, and opposed in half of the Np–Np pairs at 8.03 Å and in all at 8.33 Å. The spins form alternating (110) layers, 7.1 Å apart. With its spins parallel, the net moment is 3.00 μB per formula unit, which counts the spin outside the spheres too. The spins lie 7.0 Å or more apart and hardly couple, so they would be paramagnetic at all but the lowest temperatures.", "This is the lowest state found from ten collinear starts. The list's distances and energies, per Np, are from rougher runs with fewer k-points, on the structure relaxed from parallel spins. With the full k-points, and relaxed only where that promised a gain, this state lies 0.3 meV per Np below parallel spins. Relaxing this order promised next to no gain, so its structure is the one to which the parallel start relaxed. The gap depends on the order: in r²SCAN+U and on the same k-points, another state, with a net moment of 3.0 μB per formula unit, has a gap that is 0.08 eV narrower. The list leaves out further states, from 0.0 up.", "The electrons with a U may settle in several states, and this is the lowest that a search found in this cell."]}}